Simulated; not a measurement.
{"formula": "Li2AgHgF6", "space_group": "P1", "property": "relaxed structure and formation energy", "method": {"name": "r²SCAN", "program": "dft", "known_error": "On oxides and halides in our tests, it missed measured formation enthalpies by 0.07 eV per atom and volumes by 1% on average. Its competing phases and elements may have used any of our builds. Put on one zero, their energies agreed within 0.13 meV per atom in nine of ten, but about one magnetic run in fifty ended in another state."}, "notes": ["The values with spin–orbit coupling rest on a further run, with no atom moved and the spins started along c. All the others leave it out.", "The hull is built from a list of measured and predicted phases of these elements, in the same method. Most of those were relaxed by a learned potential and then loosely by DFT, which in a few left the potential's cell as it was.", "In our tests the cohesive energies of 22 transition metals missed by 0.4 eV per atom on average, and a compound carries its elements' errors in proportion.", "A label such as Li1 counts that element's sites, in the structure's order.", "The formation energy is relative to bcc Li, fcc Ag, solid Hg and F₂ molecules.", "Our list of phases has no other structure of this formula, so none was compared.", "Its gap is called direct or indirect in the zone of the magnetic cell, which is twice as large as the crystal's primitive cell and folds its bands.", "r²SCAN can choose the wrong magnetic order, or give one to a crystal that really has none."], "caution": "Some of these results are doubtful; see the notes after them.", "values": {"formation_energy_eV_per_atom": -2.096, "energy_above_hull_meV_per_atom": 58, "cohesive_energy_eV_per_atom": 3.27, "band_gap_eV": 1.15, "gap_is_direct": false, "least_direct_gap_eV": 1.28, "density_g_per_cm3": 5.71, "volume_Å3_per_atom": 12.68, "magnetic_order": "antiferromagnetic", "kind_of_order_is_decided_in_this_method": true, "net_moment_μB_per_formula_unit": 0.0, "formation_energy_with_spin_orbit_eV_per_atom": -2.091, "band_gap_with_spin_orbit_eV": 1.11, "dimensions_of_bonding": 3, "is_polar": true, "nearest_neighbours_Å": {"Li–F": 1.87, "Ag–F": 2.09, "Hg–F": 2.28}, "neighbours": {"Li1": "5 F (4 at 1.87 to 1.96 and 1 at 2.65 Å) [1 more F at 2.86 Å]", "Li2": "4 F (1 at 1.88, 2 at 1.89 and 1 at 1.90 Å) [LiF₄, with angles of 96 to 137°]", "Ag": "6 F (4 at 2.09 to 2.12 and 2 at 2.56 to 2.58 Å) [AgF₆ octahedron, uneven bonds, angles 73 to 110°]", "Hg": "6 F at 2.28 to 2.36 Å [HgF₆ octahedron, angles 73 to 110°]", "F1 and F2": "2 Li at 1.87 to 1.96 Å (147 to 150° apart), 1 Hg at 2.28 to 2.32 Å and 1 Ag at 2.56 to 2.58 Å", "F3, F5 and F6": "1 Li at 1.87 to 1.89 Å, 1 Ag at 2.09 to 2.12 Å and 1 Hg at 2.28 to 2.36 Å", "F4": "2 Li at 1.89 and 2.65 Å, 1 Ag at 2.12 Å and 1 Hg at 2.29 Å"}, "shortest_distances_of_other_pairs_Å": {"Li–Hg": 3.11, "Li–Ag": 3.14, "Li–Li": 3.61, "Ag–Hg": 3.88}, "lowest_mixture_of_other_formulas": [{"formula": "AgHgF4", "space_group": "I4/mcm", "share_of_atoms": 0.6, "formation_energy_eV_per_atom": -1.477, "structure_is_from": "Alexandria"}, {"formula": "LiF", "space_group": "Fm-3m", "share_of_atoms": 0.4, "formation_energy_eV_per_atom": -3.171, "structure_is_from": "the Materials Project"}], "energy_above_that_mixture_meV_per_atom": 58}, "structure": {"cell": {"a": 5.391, "b": 5.414, "c": 5.62, "alpha": 90.45, "beta": 115.27, "gamma": 117.75}, "sites": [["Li", "1a", 0, 0, 0], ["Li", "1a", 0.0146, 0.4403, 0.4978], ["Ag", "1a", 0.5508, 0.7402, 0.3304], ["Hg", "1a", 0.5427, 0.2395, 0.8253], ["F", "1a", 0.002, 0.29, 0.1845], ["F", "1a", 0.0563, 0.1834, 0.7134], ["F", "1a", 0.371, 0.9834, 0.1146], ["F", "1a", 0.4016, 0.7967, 0.6102], ["F", "1a", 0.747, 0.5166, 0.5777], ["F", "1a", 0.7499, 0.685, 0.1001]], "relaxed_in": "r²SCAN", "before_relaxation": {"source": "a calculated one from the Alexandria database", "space_group": "P1", "cell": {"a": 5.528, "b": 5.542, "c": 5.731, "alpha": 90.22, "beta": 115.86, "gamma": 117.81}, "sites": [["Li", "1a", 0, 0, 0], ["Li", "1a", 0.0179, 0.4442, 0.4988], ["Ag", "1a", 0.5519, 0.7395, 0.3327], ["Hg", "1a", 0.5437, 0.2413, 0.8305], ["F", "1a", 0.0012, 0.2935, 0.1794], ["F", "1a", 0.0633, 0.1831, 0.711], ["F", "1a", 0.3694, 0.9783, 0.1124], ["F", "1a", 0.4075, 0.8014, 0.6112], ["F", "1a", 0.7422, 0.5094, 0.5763], ["F", "1a", 0.751, 0.6876, 0.1046]]}}, "notes_on_the_results": {"notes": ["DFT reaches this structure both by itself and after a learned potential has taken the relaxation's first steps. No distortion of lower symmetry was looked for, except any that an order of spins or orbitals brings, so the crystal may be unstable against one.", "Through its 5 F, Li1 shares edges with 1 Ag and 2 Hg, and corners with 3 Li (Li–F–Li 133 to 150°), 3 Ag and 1 Hg. Through its 4 F, Li2 shares an edge with 1 Ag, and corners with 3 Li (Li–F–Li 133 to 150°), 2 Ag and 4 Hg. Through its 6 F, Ag shares edges with 2 Li, and corners with 5 Li and 6 Hg. Through its 6 F, Hg shares edges with 2 Li, and corners with 5 Li and 6 Ag.", "Without a U, the gap in r²SCAN of a compound with moments on an open d shell can be several times too narrow."]}, "run_times": {"relaxation_and_ground_state": ["The learned potential PET-MAD, first guess at the structure, which DFT may not use (10 atoms): 20 s on 4 vCPUs (AMD EPYC).", "r²SCAN single point, 10 runs (10 atoms): from 11 s (100 k-points, light settings) to 21 s (120 k-points, spin-polarised, light settings) on 4 vCPUs (Intel Xeon), summing to 3.2 min.", "r²SCAN single point, 12 runs (spin-polarised): from 11 s (20 atoms, 50 k-points, light settings) to 40 s (20 atoms, 168 k-points) on 16 vCPUs (Intel Xeon), summing to 4.5 min.", "r²SCAN relaxation, 3 runs (10 atoms, spin-polarised): from 14 s (180 k-points, 2 steps) to 67 s (180 k-points, 14 steps) on 16 vCPUs (Intel Xeon), summing to 1.7 min.", "r²SCAN single point with band energies, 4 runs (20 atoms, spin-polarised): from 9 s (24 k-points, bands at 13 k-points) to 1.7 min (168 k-points, bands at 146 k-points) on 16 vCPUs (Intel Xeon), summing to 3.5 min.", "r²SCAN+SOC single point with band energies (20 atoms, 24 k-points, bands at 13 k-points): 38 s on 16 vCPUs (Intel Xeon).", "Together these used 3.0 vCPU-hours."]}}